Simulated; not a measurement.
{"formula": "LaCoGe3", "space_group": "I4mm", "property": "sound speeds, the Debye temperature, and rough estimates of the thermal conductivity", "method": {"name": "Christoffel's equation for sound, starting from the crystal as relaxed in LAK", "program": "VASP 6.6.1", "run_in": "LAK", "by_quantity": ["Debye temperature, longitudinal speed of sound, transverse speed of sound: LAK, from the elastic constants"], "in_general": "The elastic constants, from strained cells in the ground state's own method, give the speeds and the Debye temperature. Cahill's model gives the conductivity of a glass, and Slack's formula a rough one for the crystal, with no scattering calculated and the anharmonicity guessed from Poisson's ratio. In our test on 51 measured crystals, with r²SCAN's elastic constants, Slack's was typically off by a factor of 2.6, either way. The ground state's own program gives the stresses. Our own scripts fit the elastic constants to them, and apply the published formulas."}, "values": {"longitudinal_sound_speed_of_a_polycrystal_in_km/s": 4.83, "shear_sound_speed_of_a_polycrystal_in_km/s": 2.81, "Debye_mean_of_the_sound_speeds_in_km/s": 3.12, "highest_sound_speed_in_any_direction_in_km/s": 4.91, "lowest_sound_speed_in_any_direction_in_km/s": 2.72, "acoustic_impedance_of_a_polycrystal_in_MRayl": 34.6, "Debye_temperature_from_the_elastic_constants_in_K": 346, "least_lattice_thermal_conductivity_at_300_K_by_Cahill's_model_in_W/(m_K)": 0.74, "lattice_thermal_conductivity_at_300_K_by_Slack's_formula_in_W/(m_K)": null}, "structure": {"cell": {"a": 4.397, "c": 9.99}, "sites": [["La", "2a", 0, 0, 0], ["Co", "2a", 0, 0, 0.3339], ["Ge", "2a", 0, 0, 0.5669], ["Ge", "4b", 0, 0.5, 0.2413]], "relaxed_in": "LAK", "starting_structure": "a measured one from the Crystallography Open Database"}, "notes_on_the_results": {"notes": ["Sound, from the elastic constants by VASP's LAK: in a polycrystal 4.83 km/s lengthwise and 2.81 in shear, from a bulk modulus of 91.8 GPa, a shear modulus of 56.4 GPa and a density of 7.15 g/cm³. Its acoustic impedance is 34.6 MRayl.", "The three waves' speeds in km/s are 4.90, 2.90 and 2.72 along a; 4.81, 2.72 and 2.72 along c. Over all directions they range from 2.72 to 4.91.", "Debye temperature: 346 K, from a mean speed of 3.12 km/s, which is over the single crystal's directions and weights the slowest waves most.", "Cahill's model gives 0.74 W/(m K) at 300 K for the conductivity that its lattice would have as a glass, which is roughly the least that it could have.", "In LAK it is a metal, whose electrons carry and scatter heat, so Slack's estimate is left out."]}, "run_times": {"this_calculation": ["The learned potential PET-OMat, finite-difference Hessian to precondition DFT's relaxation, 4 runs (5 atoms): 9 to 11 s each on 4 vCPUs (AMD EPYC), summing to 39 s.", "VASP, LAK relaxation in a fixed cell for the elastic constants, 4 runs (5 atoms, 16×16×16 k-mesh): from 25 min (4 steps) to 1.9 h (5 steps) on 32 vCPUs, summing to 4.8 h.", "Together these used 155 vCPU-hours."]}}